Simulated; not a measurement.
{"material": "GaN with In on 16.7% of the cation sites, as a (0001) film at 0% biaxial strain", "series": ["GaN with 8 X on cation sites, in a cell of 48 formula units, as a film at 0% strain: the element X changes", "GaN with n In on cation sites, in a cell of 48 formula units, as a film at 0% strain: the number n changes", "GaN with 8 In on cation sites, in a cell of 48 formula units, as a film: the strain changes"], "method": "Plane-wave PAW DFT in our DFT code, with static nuclei, in a neutral periodic cell of 48 formula units, Ga40In8N48. Structures were searched with the learned potential PET-MAD, which also proposed the steps, and relaxed on r²SCAN+rVV10's forces at the k-point (¼, ¼, ¼). Values in r²SCAN, PBEsol and LDA are each relaxed again in that functional, on its own lattice, and HSE06's are single points on the r²SCAN+rVV10 structures. Energies, gaps and charges are taken on four k-points that include Γ, after a search for lower electronic states, which also tries spin in the main method, and in the others if the gap is narrow. A gap is between the last filled and the first empty level there, a defect's included. The smooth cutoff is centred at 570 eV, or 510 eV in HSE06. The film is a bulk cell with no surfaces, whose plane is held at this strain from the same composition's stress-free wurtzite phase (positive is tensile). Its height is free. The cations are in one fixed quasi-random arrangement. Coordinations are Hoppe's effective ones, with their weighted bond lengths. The dopants' and vacancies' sites aren't searched again in the reversed state, so it can differ in energy. Uniform reversal is a climbing elastic band on which the columns of atoms along c are held in step. The atoms are otherwise free. A barrier is its top over the starting state. That top wasn't tested for a second unstable direction, so a lower way may lie beside it. The polarisation is half the charge that a reversal moves along c, by Berry phases. Those phases, and the images' and the reversed state's energies, are at (¼, ¼, ¼). The steepest slope is the field along c at which the band's own path would run downhill throughout. Nothing is relaxed in a field, so it only estimates the intrinsic coercive field. Real films switch by nuclei and moving walls, at lower fields. The free path holds no atoms, and its barrier depends on the cell's size. It was searched with PET-MAD, on which its way between the saddles rests. The other methods have only the saddle that is highest in the main one.", "known_errors": ["The checks against measurements give mean differences, for r²SCAN+rVV10 unless another method is named. Our marks were set beforehand. A value's is in brackets, and changes between compositions or stresses have to be within 50% of their size, with 80% going the right way.", "The polarisation, against the remanent one of AlScN, AlBN, AlYN, AlGdN, GaScN and ZnMgO films: 7% off on 15 values (mark 10%); the changes are 37% off; 6 of 6 go the right way. This met our marks.", "The steepest slope of a uniform reversal's energy against its polarisation, in stress-free cells, against alloy films' coercive fields: 4.0 times as large on 9 values (mark 50%). This missed our marks. In clamped AlScN it's 6 times. Films switch by nuclei and moving walls.", "That slope's relative changes, against those of coercive fields: the changes are 39% off; 12 of 14 go the right way. This met our marks.", "Barriers have no measured values. Other dopants weren't checked, nor the effects of vacancies.", "VASP's r²SCAN+rVV10 differs by 1% on 6 barriers (of 228 meV per formula unit on average).", "In undoped crystals, on 24 barriers (of 409 meV per formula unit on average), the differences from the RPA are 3% for r²SCAN+rVV10, 4% for r²SCAN, 8% for PBEsol, 4% for LDA and 2% for HSE06.", "The free path is searched twice, the second time harder, and the lower sound one is kept. ", "Our DFT code warns that the Berry phases' mesh is coarse, but 2×2×4 k-points changed 7 polarisations by 0.2% at most.", "Another quasi-random arrangement of the dopants changed 12 uniform barriers by 4% on average, and 19 meV per formula unit at most."], "starting_state": {"r²SCAN+rVV10": {"a_A": 3.236, "c_A": 5.26, "c_over_a": 1.625, "mean_u": 0.3773, "least_and_most_buckling_of_a_column_A": [0.48, 0.71], "volume_per_cation_site_A3": 23.86, "by_element": {"Ga": {"coordination": 4.0, "bond_A": 1.953, "bader_charge_e": 1.66}, "In": {"coordination": 4.0, "bond_A": 2.12, "bader_charge_e": 1.57}, "N": {"coordination": 3.9, "bond_A": 1.97, "bader_charge_e": -1.65}}, "mean_stress_in_the_plane_GPa": 0.0}, "gap_eV": {"r²SCAN+rVV10": 1.78, "HSE06": 2.63}}, "uniform_reversal": {"by the layered hexagonal structure": {"motion": "Each buckled layer flattens, and buckles the other way.", "barrier_meV_per_formula_unit": {"r²SCAN+rVV10": 552.3, "r²SCAN": 542.1, "PBEsol": 527.1, "LDA": 554.5, "HSE06": 551.4}, "polarisation_uC_per_cm2": {"r²SCAN+rVV10": 128.8, "r²SCAN": 128.1, "PBEsol": 128.6, "LDA": 131.3}, "steepest_slope_as_a_field_there_and_back_MV_per_cm": {"r²SCAN+rVV10": [44.2, 44.2], "r²SCAN": [43.4, 43.4], "PBEsol": [42.2, 42.3], "LDA": [44.9, 44.8]}, "reversed_state's_energy_meV_per_formula_unit": {"r²SCAN+rVV10": 0.2, "r²SCAN": 0.1, "PBEsol": 0.1, "LDA": 0.1}, "r²SCAN+rVV10": {"anions'_mean_travel_against_the_cations_A": 1.291, "effective_charge_of_an_anion_over_that_travel_e": -2.97, "images": {"charge_switched_uC_per_cm2": [0.0, 2.4, 12.0, 31.5, 57.9, 91.4, 128.9, 169.9, 204.9, 230.9, 247.7, 256.0, 257.6], "energy_meV_per_formula_unit": [0.0, 4.4, 33.6, 136.8, 308.7, 481.5, 553.5, 468.0, 276.6, 108.6, 26.5, 2.8, 0.2], "largest_force_left_eV_per_A": 0.06}}, "top": {"r²SCAN+rVV10": {"a_A": 3.236, "c_A": 5.177, "c_over_a": 1.6, "mean_u": 0.5002, "least_and_most_buckling_of_a_column_A": [0.0, 0.0], "volume_per_cation_site_A3": 23.48, "by_element": {"Ga": {"coordination": 3.1, "bond_A": 1.851, "bader_charge_e": 1.68}, "In": {"coordination": 3.6, "bond_A": 2.069, "bader_charge_e": 1.65}, "N": {"coordination": 3.0, "bond_A": 1.868, "bader_charge_e": -1.68}}, "mean_stress_in_the_plane_GPa": -16.9}, "gap_eV": {"r²SCAN+rVV10": 1.98, "HSE06": 2.81}}}}, "lowest_free_path_found": {"search": "PET-MAD relaxed 10 paths, towards 1 reversed state. The one that was kept, by its r²SCAN+rVV10 top, began as the route by the layered hexagonal structure, taken by single columns. It has 19 high summits in PET-MAD, of which r²SCAN+rVV10 refined 1.", "barrier_meV_per_formula_unit": {"r²SCAN+rVV10": 119.7, "r²SCAN": 113.1, "PBEsol": 111.8, "LDA": 119.8, "HSE06": 111.5}, "r²SCAN+rVV10": {"barrier_eV_per_cell": 5.75, "barrier_over_the_lowest_uniform_one": 0.22, "columns_at_the_top": {"under a fifth of the way": 7, "on their way": 1, "over four fifths of the way": 16}}, "top": {"r²SCAN+rVV10": {"a_A": 3.236, "c_A": 5.351, "c_over_a": 1.654, "mean_u": 0.5455, "least_and_most_buckling_of_a_column_A": [-0.74, 0.75], "volume_per_cation_site_A3": 24.27, "by_element": {"Ga": {"coordination": 3.9, "bond_A": 1.944, "bader_charge_e": 1.67}, "In": {"coordination": 3.9, "bond_A": 2.116, "bader_charge_e": 1.57}, "N": {"coordination": 3.8, "bond_A": 1.961, "bader_charge_e": -1.65}}, "mean_stress_in_the_plane_GPa": -2.2}, "gap_eV": {"r²SCAN+rVV10": 1.74, "HSE06": 2.59}}}, "changes": {"from": "GaN with In on 16.7% of the cation sites, stress-free", "the barrier to uniform reversal by the layered hexagonal structure, in meV per formula unit": {"r²SCAN+rVV10": 94.6, "r²SCAN": 79.2, "PBEsol": 87.8, "LDA": 97.1, "HSE06": 89.7, "methods_agree_on_the_sign": "yes"}, "the barrier on the lowest free path found, in meV per formula unit": {"r²SCAN+rVV10": 0.0, "r²SCAN": -0.4, "PBEsol": -0.3, "LDA": -0.1, "HSE06": 0.9, "methods_agree_on_the_sign": "too close to tell"}, "the polarisation that reverses by the layered hexagonal structure, in μC/cm²": {"r²SCAN+rVV10": 0.0, "r²SCAN": 0.0, "PBEsol": 0.0, "LDA": 0.0, "methods_agree_on_the_sign": "too close to tell"}}, "r²SCAN+rVV10_structure_at_the_top_by_the_layered_hexagonal_structure": {"cell_A": [[9.709, 0.0, 0.0], [0.0, 11.211, 0.0], [0.0, 0.0, 10.353]], "fractional_positions": {"Ga": "0.0008 0.0027 0.9710; 0.1651 0.2491 0.9667; 0.0009 0.1637 0.2220; 0.1648 0.4115 0.2221; 0.9952 0.9996 0.4681; 0.1599 0.2470 0.4713; 0.9956 0.1677 0.7185; 0.1588 0.4103 0.7139; 0.0042 0.4994 0.9668; 0.1638 0.7531 0.9660; 0.0038 0.6721 0.2133; 0.1657 0.9218 0.2048; 0.9954 0.5010 0.4714; 0.1607 0.7506 0.4679; 0.9969 0.6664 0.7265; 0.1605 0.9224 0.7297; 0.3302 0.0041 0.9664; 0.4972 0.2514 0.9625; 0.3300 0.1697 0.2215; 0.4973 0.4049 0.2178; 0.5049 0.2465 0.4780; 0.3287 0.1629 0.7171; 0.3302 0.4974 0.9645; 0.4986 0.7498 0.9634; 0.4971 0.9274 0.2145; 0.5068 0.7518 0.4715; 0.5022 0.9200 0.7255; 0.8359 0.2539 0.9728; 0.6661 0.1636 0.2237; 0.6716 0.9992 0.4738; 0.8331 0.2488 0.4695; 0.6722 0.1636 0.7184; 0.8369 0.4172 0.7237; 0.6663 0.5004 0.9705; 0.8369 0.7461 0.9712; 0.8369 0.9187 0.2261; 0.6719 0.5002 0.4671; 0.8374 0.7495 0.4713; 0.6757 0.6706 0.7240; 0.8365 0.9152 0.7163", "In": "0.3321 0.9981 0.4706; 0.5058 0.4141 0.7209; 0.3301 0.6633 0.2136; 0.3321 0.4958 0.4694; 0.3300 0.6719 0.7190; 0.6692 0.0003 0.9689; 0.8368 0.4154 0.2161; 0.6687 0.6708 0.2158", "N": "0.0005 0.0023 0.2130; 0.1622 0.2474 0.2070; 0.9986 0.1628 0.4821; 0.1475 0.4080 0.4623; 0.9960 0.0031 0.7263; 0.1645 0.2465 0.7311; 0.9963 0.1683 0.9586; 0.1679 0.4149 0.9740; 0.0150 0.5105 0.2116; 0.1574 0.7597 0.1855; 0.0034 0.6633 0.4847; 0.1502 0.9104 0.4605; 0.0005 0.4992 0.7267; 0.1516 0.7606 0.7487; 0.9982 0.6639 0.9552; 0.1674 0.9225 0.9741; 0.3310 0.0041 0.2311; 0.5000 0.2429 0.2186; 0.3318 0.1815 0.4648; 0.5189 0.4100 0.4855; 0.3289 0.9976 0.7061; 0.5002 0.2313 0.7220; 0.3327 0.1677 0.9740; 0.4956 0.4176 0.9529; 0.3345 0.4832 0.2407; 0.4964 0.7685 0.1993; 0.3338 0.6823 0.4658; 0.5155 0.9123 0.4948; 0.3186 0.4929 0.6940; 0.5151 0.7538 0.7359; 0.3317 0.6623 0.9674; 0.4848 0.9146 0.9452; 0.6676 0.9986 0.2104; 0.8345 0.2358 0.2431; 0.6674 0.1624 0.4688; 0.8330 0.4170 0.4611; 0.6738 0.9995 0.7323; 0.8314 0.2539 0.6994; 0.6683 0.1824 0.9735; 0.8376 0.4176 0.9788; 0.6498 0.4925 0.1886; 0.8489 0.7559 0.2499; 0.6674 0.6636 0.4619; 0.8328 0.9169 0.4631; 0.6834 0.5090 0.7490; 0.8361 0.7522 0.6928; 0.6693 0.6701 0.9779; 0.8480 0.9069 0.9794"}}, "run_times": ["one route's r²SCAN+rVV10 relaxations and elastic bands in our DFT code, with starts and steps from PET-MAD (96 atoms): 1,104 s on 8 vCPUs (AMD EPYC 9755).", "a search for paths with PET-MAD, and its r²SCAN+rVV10 saddles in our DFT code, 2 runs (96 atoms): 2,487 to 6,112 s each on 16 vCPUs (AMD EPYC 9755).", "r²SCAN+rVV10 single points in our DFT code, with a search for lower electronic states and Bader charges (96 atoms): 484 s on 8 vCPUs (AMD EPYC 9755).", "the phases, bands and saddle relaxed again in r²SCAN, in our DFT code, with steps from PET-MAD (96 atoms): 509 s on 8 vCPUs (AMD EPYC 9755).", "r²SCAN single points in our DFT code, with a search for lower electronic states (96 atoms): 105 s on 8 vCPUs (AMD EPYC 9755).", "the phases, bands and saddle relaxed again in PBEsol, in our DFT code, with steps from PET-MAD (96 atoms): 518 s on 8 vCPUs (AMD EPYC 9755).", "PBEsol single points in our DFT code, with a search for lower electronic states (96 atoms): 79 s on 8 vCPUs (AMD EPYC 9755).", "the phases, bands and saddle relaxed again in LDA, in our DFT code, with steps from PET-MAD (96 atoms): 563 s on 8 vCPUs (AMD EPYC 9755).", "LDA single points in our DFT code, with a search for lower electronic states (96 atoms): 73 s on 8 vCPUs (AMD EPYC 9755).", "HSE06 single points in our DFT code, with a search for lower electronic states (96 atoms): 30 s on one H100.", "r²SCAN+rVV10 single points in our DFT code, with a search for lower electronic states and Berry phases (96 atoms): 236 s on 8 vCPUs (AMD EPYC 9755).", "r²SCAN single points in our DFT code, with a search for lower electronic states and Berry phases (96 atoms): 199 s on 8 vCPUs (AMD EPYC 9755).", "PBEsol single points in our DFT code, with a search for lower electronic states and Berry phases (96 atoms): 307 s on 8 vCPUs (Intel Xeon Platinum 8488C).", "LDA single points in our DFT code, with a search for lower electronic states and Berry phases (96 atoms): 171 s on 8 vCPUs (AMD EPYC 9755)."]}